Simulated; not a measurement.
{"formula": "CaFeTi2O6", "space_group": "P4_2/nmc", "property": "band gap", "method": {"name": "HSE06, without phonons or spin–orbit coupling", "program": "dft", "known_error": "In our tests on 44 magnetic insulators of 3d metals, HSE06 missed the measured gap, mostly an edge of absorption, by 0.7 eV on average, and was usually too wide."}, "notes": ["Those differ slightly, which adds to the error of any difference between the runs, and can by itself fail a check.", "The least direct gap is taken within one spin.", "The remaining notes are on the crystal's structure and ground state.", "r²SCAN+U can choose the wrong magnetic order, or give one to a crystal that really has none."], "caution": "Some of these results are doubtful; see the notes after them.", "values": {"band_gap_eV": 1.71, "gap_type": "between opposite spins", "valence_top_at": "Γ", "conduction_bottom_at": "Γ", "least_direct_gap_eV": 1.78, "least_direct_gap_at": "Γ", "sizes_of_the_largest_moments_within_atomic_spheres_μB": {"Fe": 3.43}}, "structure": {"origin_choice": 2, "cell": {"a": 7.495, "c": 7.582}, "sites": [["Ca", "4d", 0.25, 0.25, 0.2227], ["Fe", "2a", 0.75, 0.25, 0.75], ["Fe", "2b", 0.75, 0.25, 0.25], ["Ti", "8e", 0, 0, 0], ["O", "8f", 0.0569, 0.9431, 0.25], ["O", "8g", 0.25, 0.0561, 0.9636], ["O", "8g", 0.25, 0.5418, 0.5726]], "relaxed_in": "r²SCAN+U (U = 2.5 eV on Fe and 1.4 eV on Ti)", "starting_structure": "a calculated one from the Materials Project"}, "ground_state": {"method": "r²SCAN+U", "program": "dft", "energy_above_hull_meV_per_atom": 11, "band_gap_eV": 1.23, "magnetic_order": "ferromagnetic", "kind_of_order_is_decided_in_this_method": false}, "notes_on_the_results": {"notes": ["The valence top is in the minority spin, and the conduction bottom in the other.", "HSE06's state is the lower of two that were found with the d or f orbitals filled differently, by 46 meV per atom.", "The remaining notes are on the crystal's structure and ground state.", "The magnetic order is undecided, since the lowest states are too close to rank with confidence.", "The gap depends on the order: in r²SCAN+U and on the same k-points, another state, with opposed spins and no net moment, has a gap that is 0.10 eV wider."]}, "run_times": {"this_property": ["HSE06 single point with band energies, 2 runs (40 atoms, 3×3×3 k-mesh, bands at 5 k-points, spin-polarised): 6.1 to 6.9 min each on 32 vCPUs (AMD EPYC).", "PBEsol+U single point (40 atoms, 8 k-points, spin-polarised): 26 s on 4 vCPUs (AMD EPYC).", "PBEsol+U search for the lowest filling of the orbitals (40 atoms, 8 k-points, spin-polarised, light settings): 14 min on 4 vCPUs (AMD EPYC).", "PBEsol+U single point (40 atoms, 8 k-points, spin-polarised): 26 s on 4 vCPUs (AMD EPYC).", "Together these used 7.9 vCPU-hours."]}}